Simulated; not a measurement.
{"material": "amorphous Al₄₄Si₂₆B₁₈Mg₁₂ oxynitride with 8% N", "family": "silicate glasses and oxynitrides", "design": {"base": "Al", "second": "Mg", "second_percent": 12, "third": "Si", "third_percent": 26, "fourth": "B", "fourth_percent": 18, "nitrogen": 8}, "nominal_atomic_percent": {"Al": 17.53, "B": 7.17, "Mg": 4.78, "N": 4.81, "O": 55.34, "Si": 10.36}, "method": "The learned potential PET-MAD-S 1.6 cooled 6 melts of about 100 atoms (starting temperature 4000 to 4400 K) at 110 to 120 K/ps, with its pressure corrected to DFT's, to 45% of their starting temperature, and then to 300 K in a few ps. r²SCAN+rVV10 then relaxed each glass's atoms and volume at 0 K. Springs kept the hot anions from pairing. So fast a quench leaves more disorder than a real glass has, and the composition may really crystallise or unmix. VASP then calculated the cells in r²SCAN+rVV10 at one k-point, without spin. A cell counts as relaxed if no force is over 0.15 eV/Å. A learned potential proposes how the ions follow a strain or a field, and directions in which it slides are pinned. That can leave one cell's modulus a fifth too high. The moduli are Voigt's averages, an upper bound. Neighbours are counted within 1.32 times the cation's usual distance to its three nearest anions, and their means are over the cations. The mean bond length averages each kind of bond's median. The formation energy is from the elements' crystals and molecules, whose runs had their own cutoff and k-meshes, with no correction. The electrons' responses are plain r²SCAN's. The spectrum is of independent electrons on a finer mesh, with the empty bands raised by HSE06's shift. Tauc's line is fitted where α is 30,000 to 200,000 per cm, and no gap is given where it ends well below the cells' lowest transitions. The index is at 633 nm, from ε∞ in a finite field, with that spectrum's dispersion.", "check_against_measurements": {"summary": "Against measurements on dense films and bulk glasses of oxides and oxynitrides, this method's mean error, and its root-mean-square error in a change, were: density 1% low and 5% (45 cases); Young's modulus 18% low and 21% (29 cases); index 1% high and 3% (34 cases); dielectric constant κ 3% low and 37% (76 cases); Tauc gap 13% low and 23% (31 cases, and 1 with no value). Over amorphous materials of all sorts, they were 1% high and 2% for 50 bond lengths, and 1% high and 13% for 53 coordination numbers. No formation energy or thermal conductivity was compared.", "properties": {"density": {"bar": "met", "least_change_taken_as_resolved": "12%"}, "Young's modulus": {"bar": "missed, with an error in a change of 21% (23% among films), against a bar of 11% and 64% for predicting no change", "least_change_taken_as_resolved": "26%"}, "refractive index": {"bar": "missed, with an error in a change of 4.1% among films, against a bar of 3.5% and 19% for predicting no change", "least_change_taken_as_resolved": "7%"}, "dielectric constant κ": {"bar": "missed, with an error in a change of 37% (45% among films), against a bar of 15% and 90% for predicting no change", "least_change_taken_as_resolved": "45%"}, "Tauc gap": {"bar": "missed, with an error in a change of 23%, against a bar of 9% and 39% for predicting no change", "least_change_taken_as_resolved": "26%"}, "mean bond length": {"bar": "missed, with an error in a change of 2.7% among films, against a bar of 2% and 22% for predicting no change", "least_change_taken_as_resolved": "4%"}, "mean coordination number": {"bar": "missed, with an error in a change of 13% (15% among films), against a bar of 10% and 69% for predicting no change", "least_change_taken_as_resolved": "17%"}}}, "density_g_per_cm3": {"mean": 2.693, "standard_error": 0.053, "cells": 6}, "youngs_modulus_gpa": {"mean": 101.821, "standard_error": 6.116, "cells": 6}, "refractive_index": {"mean": 1.624, "standard_error": 0.01, "cells": 4}, "static_dielectric_constant": {"mean": 6.937, "standard_error": 0.245, "cells": 4}, "tauc_gap_ev": {"mean": 5.915, "standard_error": 0.098, "cells": 4}, "mean_coordination": {"mean": 4.083, "standard_error": 0.034, "cells": 6}, "mean_bond_length_angstrom": {"mean": 1.74, "standard_error": 0.004, "cells": 6}, "formation_energy_ev_per_atom": {"mean": -2.823, "standard_error": 0.013, "cells": 6}, "reuss_lower_bound_on_youngs_modulus_gpa": 88.127, "neighbours": {"Al": {"N": {"number": 0.377, "median_distance_angstrom": 1.867}, "O": {"number": 3.962, "median_distance_angstrom": 1.789}}, "B": {"N": {"number": 0.605, "median_distance_angstrom": 1.451}, "O": {"number": 2.395, "median_distance_angstrom": 1.379}}, "Mg": {"N": {"number": 0.138, "median_distance_angstrom": 2.172}, "O": {"number": 4.655, "median_distance_angstrom": 2.051}}, "N": {"Al": {"number": 1.379, "median_distance_angstrom": 1.867}, "B": {"number": 0.897, "median_distance_angstrom": 1.451}, "Mg": {"number": 0.138, "median_distance_angstrom": 2.172}, "Si": {"number": 0.828, "median_distance_angstrom": 1.719}}, "O": {"Al": {"number": 1.261, "median_distance_angstrom": 1.789}, "B": {"number": 0.309, "median_distance_angstrom": 1.379}, "Mg": {"number": 0.405, "median_distance_angstrom": 2.051}, "Si": {"number": 0.685, "median_distance_angstrom": 1.631}}, "Si": {"N": {"number": 0.387, "median_distance_angstrom": 1.719}, "O": {"number": 3.677, "median_distance_angstrom": 1.631}}}, "spectrum": {"note": "Near and below the gap it includes the defect states that so fast a quench leaves.", "photon_energy_ev": [4.9, 5.4, 5.9, 6.4, 6.9, 7.4, 7.9, 8.4, 8.9], "epsilon_2": [0.001, 0.004, 0.029, 0.09, 0.203, 0.424, 0.62, 0.951, 1.251]}, "notes_on_the_results": {"remarks": ["HSE06's highest filled and lowest empty levels at Γ, which may be a defect's, lie 5.21, 5.00, 5.07, 4.92 eV apart in the cells. It puts the six levels on each side of the gap 1.07 eV further apart, on average, than r²SCAN does.", "Tauc's line is fitted to the cells' mean r²SCAN spectrum of independent electrons, raised by that much, where α is 30,000 to 200,000 cm⁻¹. α first reaches 10,000 cm⁻¹ at 6.25 eV and 100,000 cm⁻¹ at 7.55 eV.", "The cells' own indices are 1.628, 1.611, 1.606, 1.652, and those cells' mean density is 2.719 g/cm³."]}, "run_times": ["melt and quench on the learned potential PET-MAD-S 1.6 (with VASP's single points, to correct its pressure), 6 runs (98 to 103 atoms): 7,076 to 9,046 s each on 4 vCPUs (AMD EPYC).", "r²SCAN+rVV10 relaxation in VASP, 6 runs (98 to 103 atoms): 177 to 551 s each on 16 vCPUs (AMD EPYC, Intel Xeon).", "r²SCAN response to a field in VASP, 4 runs (100 to 103 atoms): 609 to 1,203 s each on 16 vCPUs (AMD EPYC).", "r²SCAN+rVV10 force constants in VASP, 4 runs (100 to 103 atoms): 309 to 606 s each on 16 vCPUs (AMD EPYC, Intel Xeon).", "r²SCAN+rVV10 elastic constants in VASP, 6 runs (98 to 103 atoms): 553 to 828 s each on 16 vCPUs (AMD EPYC, Intel Xeon).", "HSE06 levels in VASP, 4 runs (100 to 103 atoms): 75 to 132 s each on 16 vCPUs (AMD EPYC, Intel Xeon).", "r²SCAN optical spectrum in VASP, 4 runs (100 to 103 atoms): 277 to 715 s each on 16 vCPUs (AMD EPYC, Intel Xeon)."]}